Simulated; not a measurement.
{"formula": "Rb3LiTl4Cl8", "space_group": "C2/m", "property": "orbital make-up of the electronic states", "method": {"name": "r²SCAN+rVV10, with Löwdin's projections of the states", "program": "our DFT code", "known_error": "In our tests on 61 crystals, our DFT code and VASP agreed within 0.05 eV on a centre and 1 point on a share nine times in ten, but another choice of orbitals often changes a share by 10 to 60% of itself, and typically moves a centre by 0.1 eV, or by 0.3 for an early metal's d and 0.7 for a metal's p."}, "notes": ["Our DFT code projects the states on free atoms' orbitals, made orthogonal by Löwdin's method, and our own script averages over energy, so counts and shares are approximate.", "A shell's centre is the mean energy of the middle 80% of its filled states, over all its element's atoms, and its marks are the means around their 10% and 90% points. Its count includes its share of the bonds, so a formally empty shell has one too.", "Energies are from the valence-band top, and states are counted down to −17 eV. A shell may have gaps between its marks, so its centre is a mean and needn't be a level. Weight in a distant band can pull a mark far out, and the centre too.", "The shares of the highest filled and the lowest empty state are means over any states that are degenerate with them. Those within 0.3 eV can differ, since a flatter band nearby can outweigh that state.", "The rest of the states lies in shells that aren't named, such as most elements' outer s, or in no orbital, as between the atoms. Most metals' empty p shells aren't projected on, so their neighbours' counts and shares take in part of that weight.", "These states are calculated without spin–orbit coupling, which would split Rb 4p and Tl 6p.", "The remaining notes are on the crystal's structure and ground state.", "Without spin–orbit coupling, the gap in r²SCAN+rVV10 of a halide of Tl or Pb is typically about 10% too narrow.", "With spin–orbit coupling a gap in r²SCAN+rVV10 is usually too narrow, so it needn't be nearer the real one than the gap without."], "structure": {"cell": {"a": 15.437, "b": 8.9, "c": 8.952, "beta": 124.54}, "sites": [["Rb", "2a", 0, 0, 0], ["Rb", "4e", 0.25, 0.25, 0], ["Li", "2b", 0, 0.5, 0], ["Tl", "2c", 0, 0, 0.5], ["Tl", "2d", 0, 0.5, 0.5], ["Tl", "4f", 0.25, 0.25, 0.5], ["Cl", "4i", 0.248, 0, 0.746], ["Cl", "4i", 0.2512, 0, 0.2538], ["Cl", "8j", 0.0013, 0.2821, 0.2216]], "relaxed_in": "r²SCAN+rVV10", "starting_structure": "a calculated one from the Alexandria database"}, "values": {"filled_shells": {"Rb 4p": {"electrons_per_atom": 6.0, "centre_eV": -9.12, "lower_mark_eV": -9.2, "upper_mark_eV": -9.0}, "Tl 6s": {"electrons_per_atom": 1.9, "centre_eV": -3.16, "lower_mark_eV": -4.5, "upper_mark_eV": -0.1}, "Tl 6p": {"electrons_per_atom": 0.7, "centre_eV": null, "lower_mark_eV": null, "upper_mark_eV": -1.6}, "Cl 3p": {"electrons_per_atom": 5.6, "centre_eV": -1.61, "lower_mark_eV": -2.7, "upper_mark_eV": -0.7}}, "shares_within_0.3_eV_of_the_valence_band_top_percent": {"Cl 3p": 65, "Tl 6s": 33, "the rest": 3}, "shares_within_0.3_eV_of_the_conduction_band_bottom_percent": {"Tl 6p": 77, "Cl 3p": 10, "the rest": 12}, "shares_of_the_highest_filled_state_percent": {"Cl 3p": 68, "Tl 6s": 30, "the rest": 1}, "shares_of_the_lowest_empty_state_percent": {"Tl 6p": 81, "Cl 3p": 10, "the rest": 9}}, "ground_state": {"method": "r²SCAN+rVV10", "program": "our DFT code", "energy_above_hull_meV_per_atom": 75, "magnetic_order": "none"}, "notes_on_the_results": {"notes": ["Part of Tl 6p lies far down, among the s bands, which pull its lower mark down to −13.9 eV, and can pull its centre too, which comes out at −4.13 eV, so neither is given as a value.", "The highest energy at which Rb 4p holds most of the states is −9.01 eV, and the next band begins 4.40 eV above that."]}, "run_times": {"this_property": ["Our DFT code, r²SCAN+rVV10 single point with density of states (16 atoms, 4×4×4 k-mesh, 648-point k-mesh for the density of states): 2.3 min on 16 vCPUs (Intel Xeon)."]}}